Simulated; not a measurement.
{"formula": "C9H9N3O5", "space_group": "P-1", "property": "electric field gradients and quadrupole couplings", "method": {"name": "r²SCAN+rVV10", "program": "dft", "known_error": "In our tests on 74 crystals, 83 quadrupole couplings of various elements lay typically 10% from the measured ones, and within 25% four times in five, though small ones can be far off."}, "notes": ["The gradients are for atoms at rest. Vzz is the tensor's principal value of largest size. A coupling is the size of eQVzz/h, for the isotope's tabulated quadrupole moment Q (Stone, IAEA, INDC(NDS)-0833, 2021). A site's number counts its element's sites in the structure's order.", "Our tests had no ²H, and no ¹⁴N in a molecule. Where water or a CH₃, NH₃ or NH₄ group turns, a measured coupling is an average, and can be far smaller.", "The remaining notes are on the crystal's structure and ground state.", "In a crystal of molecules, the gap in r²SCAN+rVV10 was typically 35 to 45% narrower than by G₀W₀ in our tests."], "structure": {"cell": {"a": 4.745, "b": 9.993, "c": 10.656, "alpha": 103.88, "beta": 97.66, "gamma": 93.01}, "sites": [["C", "2i", 0.0081, 0.4353, 0.3138], ["C", "2i", 0.0436, 0.2827, 0.3023], ["C", "2i", 0.0539, 0.8606, 0.3492], ["C", "2i", 0.0969, 0.1745, 0.8851], ["C", "2i", 0.0834, 0.8882, 0.2295], ["C", "2i", 0.1705, 0.2319, 0.6451], ["C", "2i", 0.2332, 0.2621, 0.52], ["C", "2i", 0.3146, 0.2677, 0.8756], ["C", "2i", 0.3573, 0.2966, 0.7585], ["H", "2i", 0.0197, 0.4591, 0.2198], ["H", "2i", 0.0715, 0.1515, 0.9772], ["H", "2i", 0.1188, 0.7821, 0.7736], ["H", "2i", 0.1886, 0.7596, 0.5533], ["H", "2i", 0.2005, 0.5402, 0.6586], ["H", "2i", 0.1749, 0.4994, 0.3875], ["H", "2i", 0.2027, 0.9127, 0.4353], ["H", "2i", 0.2541, 0.2582, 0.2786], ["H", "2i", 0.4683, 0.631, 0.2456], ["O", "2i", 0.2734, 0.5982, 0.0173], ["O", "2i", 0.3365, 0.0122, 0.1176], ["O", "2i", 0.4416, 0.3279, 0.0994], ["O", "2i", 0.4816, 0.2987, 0.5113], ["O", "2i", 0.4916, 0.0324, 0.3225], ["N", "2i", 0.013, 0.2454, 0.4241], ["N", "2i", 0.3201, 0.9853, 0.2228], ["N", "2i", 0.5085, 0.3376, 0.995]], "relaxed_in": "r²SCAN+rVV10", "starting_structure": "a measured one from the Crystallography Open Database"}, "values": {"sites": {"C1": {"Vzz_1e21_V_per_m2": 0.86, "asymmetry": 0.44}, "C2": {"Vzz_1e21_V_per_m2": 3.24, "asymmetry": 0.3}, "C3": {"Vzz_1e21_V_per_m2": 3.7, "asymmetry": 0.24}, "C4": {"Vzz_1e21_V_per_m2": 3.68, "asymmetry": 0.29}, "C5": {"Vzz_1e21_V_per_m2": -2.85, "asymmetry": 0.7}, "C6": {"Vzz_1e21_V_per_m2": 2.53, "asymmetry": 0.16}, "C7": {"Vzz_1e21_V_per_m2": 3.1, "asymmetry": 0.17}, "C8": {"Vzz_1e21_V_per_m2": -2.85, "asymmetry": 0.64}, "C9": {"Vzz_1e21_V_per_m2": 3.97, "asymmetry": 0.24}, "H1": {"Vzz_1e21_V_per_m2": 2.78, "asymmetry": 0.03, "isotope": "2H", "quadrupole_coupling_size_MHz": 0.192, "highest_NQR_line_MHz": 0.145}, "H2": {"Vzz_1e21_V_per_m2": 2.82, "asymmetry": 0.02, "isotope": "2H", "quadrupole_coupling_size_MHz": 0.195, "highest_NQR_line_MHz": 0.147}, "H3": {"Vzz_1e21_V_per_m2": 2.69, "asymmetry": 0.06, "isotope": "2H", "quadrupole_coupling_size_MHz": 0.186, "highest_NQR_line_MHz": 0.142}, "H4": {"Vzz_1e21_V_per_m2": 3.12, "asymmetry": 0.2, "isotope": "2H", "quadrupole_coupling_size_MHz": 0.216, "highest_NQR_line_MHz": 0.173}, "H5": {"Vzz_1e21_V_per_m2": 2.78, "asymmetry": 0.04, "isotope": "2H", "quadrupole_coupling_size_MHz": 0.192, "highest_NQR_line_MHz": 0.146}, "H6": {"Vzz_1e21_V_per_m2": 2.73, "asymmetry": 0.02, "isotope": "2H", "quadrupole_coupling_size_MHz": 0.188, "highest_NQR_line_MHz": 0.142}, "H7": {"Vzz_1e21_V_per_m2": 2.81, "asymmetry": 0.04, "isotope": "2H", "quadrupole_coupling_size_MHz": 0.194, "highest_NQR_line_MHz": 0.148}, "H8": {"Vzz_1e21_V_per_m2": 2.73, "asymmetry": 0.06, "isotope": "2H", "quadrupole_coupling_size_MHz": 0.189, "highest_NQR_line_MHz": 0.144}, "H9": {"Vzz_1e21_V_per_m2": 2.8, "asymmetry": 0.02, "isotope": "2H", "quadrupole_coupling_size_MHz": 0.193, "highest_NQR_line_MHz": 0.146}, "O1": {"Vzz_1e21_V_per_m2": -22.4, "asymmetry": 0.65, "isotope": "17O", "quadrupole_coupling_size_MHz": 13.8, "highest_NQR_line_MHz": 3.88}, "O2": {"Vzz_1e21_V_per_m2": -22.4, "asymmetry": 0.63, "isotope": "17O", "quadrupole_coupling_size_MHz": 13.9, "highest_NQR_line_MHz": 3.9}, "O3": {"Vzz_1e21_V_per_m2": -22.6, "asymmetry": 0.59, "isotope": "17O", "quadrupole_coupling_size_MHz": 14.0, "highest_NQR_line_MHz": 3.97}, "O4": {"Vzz_1e21_V_per_m2": -14.4, "asymmetry": 0.38, "isotope": "17O", "quadrupole_coupling_size_MHz": 8.91, "highest_NQR_line_MHz": 2.6}, "O5": {"Vzz_1e21_V_per_m2": -22.3, "asymmetry": 0.64, "isotope": "17O", "quadrupole_coupling_size_MHz": 13.8, "highest_NQR_line_MHz": 3.88}, "N1": {"Vzz_1e21_V_per_m2": -6.33, "asymmetry": 0.37, "Vzz_axis": "at 85° to the line to its nearest atom, an H", "isotope": "14N", "quadrupole_coupling_size_MHz": 3.13, "highest_NQR_line_MHz": 2.64}, "N2": {"Vzz_1e21_V_per_m2": -2.21, "asymmetry": 0.06, "Vzz_axis": "at 61° to its shortest bond (to O)", "isotope": "14N", "quadrupole_coupling_size_MHz": 1.09, "highest_NQR_line_MHz": 0.836}, "N3": {"Vzz_1e21_V_per_m2": -2.18, "asymmetry": 0.04, "Vzz_axis": "at 62° to its shortest bond (to O)", "isotope": "14N", "quadrupole_coupling_size_MHz": 1.08, "highest_NQR_line_MHz": 0.819}}}, "ground_state": {"method": "r²SCAN+rVV10", "program": "dft", "energy_above_hull_meV_per_atom": 439, "magnetic_order": "none"}, "notes_on_the_results": {"notes": ["By Löwdin's projections, N1's p orbital along the axis of Vzz holds 1.57 electrons, and the two across it 1.24 each on average; N2's p orbital along the axis of Vzz holds 1.13 electrons, and the two across it 1.06 each on average; N3's p orbital along the axis of Vzz holds 1.13 electrons, and the two across it 1.06 each on average. These counts move charge from anions to cations, so they compare only between sites with like neighbours, and to about 0.03 electron. In our tests such counts followed large changes of a gradient, but not always those of about 10%.", "The remaining notes are on the crystal's structure and ground state.", "Its volume ends 9% smaller than in the measured structure from which it began. The calculation leaves out thermal and zero-point expansion."]}, "run_times": {"this_property": ["r²SCAN+rVV10 single point with electric field gradients (52 atoms, 90 k-points): 24 s on 16 vCPUs (Intel Xeon).", "r²SCAN+rVV10 single point (52 atoms, 90 k-points): 43 s on 16 vCPUs (Intel Xeon).", "Together these used 18 vCPU-minutes."]}}